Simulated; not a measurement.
{"formula": "Hg3BeS4", "space_group": "I-42m", "property": "relaxed structure and formation energy", "method": {"name": "r²SCAN", "program": "our DFT code", "known_error": "On compounds other than oxides and halides in our tests, it missed measured formation enthalpies by 0.06 eV per atom and volumes by 1.6% on average. Its competing phases and elements may have used one too. Put on one zero, their energies agreed within 0.13 meV per atom in nine of ten, but about one magnetic run in fifty ended in another state."}, "notes": ["A learned potential took the relaxation's first steps, and DFT finished it. No distortion of lower symmetry was looked for, except any that an order of spins or orbitals brings, so the crystal may be unstable against one.", "The values with spin–orbit coupling rest on a further run, with no atom moved. All the others leave it out. In our tests on six compounds, our DFT code and VASP differed by 0.01 eV per atom on average in the coupling's effect on the formation energy.", "The hull is built from a list of measured and predicted phases of these elements, in the same method. Most of those were relaxed by a learned potential and then loosely by DFT, which in a few left the potential's cell as it was.", "A label such as Hg1 counts that element's sites, in the structure's order.", "The formation energy is relative to solid Hg, hcp Be and orthorhombic S₈.", "Our list of phases has no other structure of this formula, so none was compared."], "caution": "Some of these results are doubtful; see the notes after them.", "structure": {"cell": {"a": 5.661, "c": 11.19}, "sites": [["Hg", "2a", 0, 0, 0], ["Hg", "4d", 0, 0.5, 0.25], ["Be", "2b", 0, 0, 0.5], ["S", "8i", 0.2164, 0.2164, 0.39]], "relaxed_in": "r²SCAN", "before_relaxation": {"source": "a calculated one from the Open Quantum Materials Database", "space_group": "I-42m", "cell": {"a": 5.701, "c": 11.308}, "sites": [["Hg", "2a", 0, 0, 0], ["Hg", "4d", 0, 0.5, 0.25], ["Be", "2b", 0, 0, 0.5], ["S", "8i", 0.215, 0.215, 0.3905]]}}, "values": {"formation_energy_eV_per_atom": -0.436, "energy_above_hull_meV_per_atom": 50, "cohesive_energy_eV_per_atom": 2.56, "band_gap_eV": 0.79, "gap_is_direct": true, "least_direct_gap_eV": 0.79, "density_g_per_cm3": 6.84, "volume_Å3_per_atom": 22.42, "magnetic_order": "none", "formation_energy_with_spin_orbit_eV_per_atom": -0.447, "band_gap_with_spin_orbit_eV": 0.78, "least_direct_gap_with_spin_orbit_eV": 0.78, "dimensions_of_bonding": 3, "is_polar": false, "nearest_neighbours_Å": {"Be–S": 2.13, "Hg–S": 2.56}, "neighbours": {"Hg1": "4 S at 2.58 Å [HgS₄ tetrahedron, angles 103 to 123°]", "Hg2": "4 S at 2.56 Å [HgS₄ tetrahedron, angles 104 to 112°]", "Be": "4 S at 2.13 Å [BeS₄ tetrahedron]", "S": "1 Be at 2.13 Å and 3 Hg (2 at 2.56 and 1 at 2.58 Å)"}, "shortest_distances_of_other_pairs_Å": {"Hg–Hg": 3.98, "Hg–Be": 3.98}, "lowest_mixture_of_other_formulas": [{"formula": "HgS", "space_group": "P3_221", "share_of_atoms": 0.75, "formation_energy_eV_per_atom": -0.24, "structure_is_from": "the Materials Project"}, {"formula": "BeS", "space_group": "F-43m", "share_of_atoms": 0.25, "formation_energy_eV_per_atom": -1.222, "structure_is_from": "the Materials Project"}], "energy_above_that_mixture_meV_per_atom": 50}, "notes_on_the_results": {"notes": ["Through its 4 S, each Hg shares corners with 8 Hg (Hg–S–Hg 102 to 103°) and 4 Be. Through its 4 S, Be shares corners with 12 Hg.", "No moments survive from a start with parallel spins.", "The band gap is direct, at Γ.", "Without spin–orbit coupling, a narrow gap in r²SCAN of a compound of Sb, Te, Hg or Tl can be too wide as well as too narrow."]}, "run_times": {"relaxation_and_ground_state": ["The learned potential PET-MAD, first guess at the structure, which DFT may not use (8 atoms): 14 s on 4 vCPUs (AMD EPYC).", "Our DFT code, r²SCAN single point, 4 runs (8 atoms): from 5 s (75 k-points) to 10 s (256 k-points) on 4 vCPUs (AMD EPYC), summing to 30 s.", "Our DFT code, r²SCAN relaxation (8 atoms, 5×5×5 k-mesh, 4 steps): 8 s on 4 vCPUs (AMD EPYC).", "Our DFT code, r²SCAN single point with band energies, 2 runs (8 atoms, 147 k-points): 7 s (bands at 3 k-points) and 15 s (bands at 70 k-points) on 4 vCPUs (AMD EPYC).", "Our DFT code, r²SCAN+SOC single point with band energies (8 atoms, 75 k-points, bands at 9 k-points): 15 s on 4 vCPUs (AMD EPYC).", "Together these used 5.9 vCPU-minutes."]}}